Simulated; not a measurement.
{"series": "The coherent twin boundary on (1 1 1) in zinc-blende BN, by biaxial strain", "what_changes": "the biaxial strain", "about": "These values are gathered from the members' own records, and the series may have further members that aren't given here. A pair of members is compared in the methods that have both. The methods disagree on it if two put it in opposite orders, each by more than any stated margin, and it's otherwise too close to tell if one is within that margin. Signs are counted likewise. A percentage is null where the mean size is within the margin. Agreement between methods doesn't show that they're right.", "quantities": [{"quantity": "the fault's energy, in mJ/m²", "methods_and_checks": [{"for": ["−2% of biaxial strain", "+2% of biaxial strain"], "about": "r²SCAN relaxed a member in the DFT code, with plane waves and PAW, and any other functional is a single point on that structure, scaled to its own volume but for HSE06 and TASK. The strain lies in the fault's plane, and the crystal is free along the normal. Against measured intrinsic, I2 and single Shockley faults in 20 semiconductors, the median error was 10% (6 mJ/m²) in r²SCAN, 11% in HSE06, 18% in PBEsol and 29% in LDA. r²SCAN missed by a factor of 1.7 to 4.6 in ZnO, where it was low, and in GaN, InN, BeO, ZnS and ZnSe, where it was high. Other stackings' energies weren't checked. The effect of strain or of carriers hasn't been checked against measurements."}, {"for": ["none"], "about": "r²SCAN relaxed a member in the DFT code, with plane waves and PAW, and any other functional is a single point on that structure, scaled to its own volume but for HSE06 and TASK. Against measured intrinsic, I2 and single Shockley faults in 20 semiconductors, the median error was 10% (6 mJ/m²) in r²SCAN, 11% in HSE06, 18% in PBEsol and 29% in LDA. r²SCAN missed by a factor of 1.7 to 4.6 in ZnO, where it was low, and in GaN, InN, BeO, ZnS and ZnSe, where it was high. Other stackings' energies weren't checked."}], "members": [{"member": "−2% of biaxial strain", "r2SCAN": 64.9, "HSE06": 66.6, "PBEsol": 47.8, "LDA": 53.1}, {"member": "none", "r2SCAN": 93.8, "HSE06": 95.0, "PBEsol": 77.2, "LDA": 83.6}, {"member": "+2% of biaxial strain", "r2SCAN": 121.0, "HSE06": 122.0, "PBEsol": 105.0, "LDA": 112.0}], "agreement": {"margin": 2.0, "all methods": {"on_each_member's_sign": {"agree": 3, "disagree": 0}, "on_each_pair's_order": {"agree": 3, "disagree": 0}}, "HSE06 against r2SCAN": {"on_each_member's_sign": {"agree": 3, "disagree": 0}, "on_each_pair's_order": {"agree": 3, "disagree": 0}, "mean_difference": 1.3, "mean_absolute_difference_as_percent_of_the_mean_size": 1.4, "mean_absolute_difference_in_changes_between_members_as_percent_of_their_mean_size": 1.2}, "PBEsol against r2SCAN": {"on_each_member's_sign": {"agree": 3, "disagree": 0}, "on_each_pair's_order": {"agree": 3, "disagree": 0}, "mean_difference": -16.6, "mean_absolute_difference_as_percent_of_the_mean_size": 17.8, "mean_absolute_difference_in_changes_between_members_as_percent_of_their_mean_size": 2.0}, "LDA against r2SCAN": {"on_each_member's_sign": {"agree": 3, "disagree": 0}, "on_each_pair's_order": {"agree": 3, "disagree": 0}, "mean_difference": -10.3, "mean_absolute_difference_as_percent_of_the_mean_size": 11.1, "mean_absolute_difference_in_changes_between_members_as_percent_of_their_mean_size": 5.0}}}, {"quantity": "the narrowing of the gap in the repeated cell, in eV", "methods_and_checks": [{"for": ["−2% of biaxial strain", "+2% of biaxial strain"], "about": "Repeating the fault confines an edge that it doesn't bind, which lessens a narrowing or makes it negative. A lone fault has no such part. r²SCAN relaxed a member in the DFT code, with plane waves and PAW, and any other functional is a single point on that structure, scaled to its own volume but for HSE06 and TASK. Against 12 measured falls of an exciton's energy at stacking faults, HSE06's narrowing had a median error of 23% (0.03 eV). It was within 15% for six of seven faults in 4H-SiC and 78% too large for the (4,1) fault, and 31 to 52% too small in GaN, ZnO and GaAs. Other boundaries' levels weren't checked. Cells half as long again moved five narrowings by 0.02 eV (14%) on average, and more than doubled 3C-SiC's, which is polar. The effect of strain or of carriers hasn't been checked against measurements."}, {"for": ["none"], "about": "Repeating the fault confines an edge that it doesn't bind, which lessens a narrowing or makes it negative. A lone fault has no such part. r²SCAN relaxed a member in the DFT code, with plane waves and PAW, and any other functional is a single point on that structure, scaled to its own volume but for HSE06 and TASK. Against 12 measured falls of an exciton's energy at stacking faults, HSE06's narrowing had a median error of 23% (0.03 eV). It was within 15% for six of seven faults in 4H-SiC and 78% too large for the (4,1) fault, and 31 to 52% too small in GaN, ZnO and GaAs. Other boundaries' levels weren't checked. Cells half as long again moved five narrowings by 0.02 eV (14%) on average, and more than doubled 3C-SiC's, which is polar."}], "members": [{"member": "−2% of biaxial strain", "HSE06": -0.048, "r2SCAN": -0.048, "TASK": -0.05}, {"member": "none", "HSE06": -0.045, "r2SCAN": -0.044, "TASK": -0.047}, {"member": "+2% of biaxial strain", "HSE06": -0.062, "r2SCAN": -0.061, "TASK": -0.063}], "agreement": {"margin": 0.01, "all methods": {"on_each_member's_sign": {"agree": 3, "disagree": 0}, "on_each_pair's_order": {"agree": 2, "disagree": 0, "too_close_to_tell": 1}}, "r2SCAN against HSE06": {"on_each_member's_sign": {"agree": 3, "disagree": 0}, "on_each_pair's_order": {"agree": 2, "disagree": 0, "too_close_to_tell": 1}, "mean_difference": 0.000667, "mean_absolute_difference_as_percent_of_the_mean_size": 1.3, "mean_absolute_difference_in_changes_between_members_as_percent_of_their_mean_size": 5.9}, "TASK against HSE06": {"on_each_member's_sign": {"agree": 3, "disagree": 0}, "on_each_pair's_order": {"agree": 2, "disagree": 0, "too_close_to_tell": 1}, "mean_difference": -0.00167, "mean_absolute_difference_as_percent_of_the_mean_size": 3.2, "mean_absolute_difference_in_changes_between_members_as_percent_of_their_mean_size": 5.9}}}]}